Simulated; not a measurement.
{"formula": "KLiPuS3", "space_group": "Cmcm", "property": "relaxed structure and formation energy", "method": {"name": "r²SCAN", "program": "dft", "known_error": "On compounds of Pa to Cm in our tests, with or without rVV10, it missed over 50 measured formation enthalpies by 0.07 to 0.08 eV per atom and 147 volumes by 2.2% on average."}, "notes": ["A learned potential took the relaxation's first steps, and DFT finished it. No distortion of lower symmetry was looked for, except any that an order of spins or orbitals brings, so the crystal may be unstable against one.", "In our tests the cohesive energies of Th to Cm missed by up to 1 eV per atom.", "The density takes Pu's mass number as 244.", "A label such as S1 counts that element's sites, in the structure's order.", "A partly filled 5f shell has several states in r²SCAN, and a calculation can end in one that is up to 0.1 eV per atom above the lowest, with another gap and another ranking of the magnetic orders.", "The moments on plutonium are the spins alone, without the orbital moment, which opposes the spin and is usually as large or larger. The real moments on plutonium, and their order, may be quite different, or they may vanish. With five 5f electrons plutonium's real moment is about 1 μB at most, and with six it is zero, so a larger spin here doesn't mean a larger real moment.", "Plutonium has no stable isotope, so this crystal is radioactive.", "r²SCAN can choose the wrong magnetic order, or give one to a crystal that really has none."], "caution": "Some of these results are doubtful; see the notes after them.", "values": {"formation_energy_eV_per_atom": -1.725, "cohesive_energy_eV_per_atom": 4.15, "band_gap_eV": 0.46, "gap_is_direct": false, "least_direct_gap_eV": 0.66, "density_g_per_cm3": 4.39, "volume_Å3_per_atom": 24.34, "magnetic_order": "ferromagnetic", "kind_of_order_is_decided_in_this_method": false, "net_moment_μB_per_formula_unit": 4.0, "dimensions_of_bonding": 3, "is_polar": false, "nearest_neighbours_Å": {"Li–S": 2.37, "Pu–S": 2.7, "K–S": 3.23}, "neighbours": {"K": "8 S (2 at 3.23, 4 at 3.47 and 2 at 3.54 Å)", "Li": "4 S (2 at 2.37 and 2 at 2.40 Å) [LiS₄ tetrahedron, angles 105 to 121°]", "Pu": "6 S (4 at 2.70 and 2 at 2.72 Å) [PuS₆ octahedron, angles 81 to 99°]", "S1": "2 Li at 2.40 Å (117° apart), 2 Pu at 2.72 Å and 2 K at 3.23 Å", "S2": "1 Li at 2.37 Å, 2 Pu at 2.70 Å and 3 K (2 at 3.47 and 1 at 3.54 Å)"}, "shortest_distances_of_other_pairs_Å": {"Li–Pu": 3.36, "K–Li": 3.69}}, "structure": {"cell": {"a": 4.088, "b": 13.666, "c": 10.455}, "sites": [["K", "4c", 0, 0.261, 0.25], ["Li", "4c", 0, 0.5364, 0.25], ["Pu", "4a", 0, 0, 0], ["S", "4c", 0, 0.9439, 0.25], ["S", "8f", 0, 0.3777, 0.5528]], "relaxed_in": "r²SCAN", "before_relaxation": {"source": "a calculated one from the Open Quantum Materials Database", "space_group": "Cmcm", "cell": {"a": 4.066, "b": 13.697, "c": 10.379}, "sites": [["K", "4c", 0, 0.2613, 0.25], ["Li", "4c", 0, 0.5365, 0.25], ["Pu", "4a", 0, 0, 0], ["S", "4c", 0, 0.9442, 0.25], ["S", "8f", 0, 0.3772, 0.5513]]}}, "notes_on_the_results": {"notes": ["Through its 4 S, Li shares edges with 4 Pu, and corners with 2 Li (Li–S–Li 117°). Through its 6 S, Pu shares edges with 4 Li and 2 Pu, and corners with 2 Pu (Pu–S–Pu 147°). That count leaves out K.", "The formation energy is relative to bcc K, bcc Li, distorted δ-Pu (not its usual form, antiferromagnetic in r²SCAN, unlike the real metal) and orthorhombic S₈.", "No energy above the hull was calculated in this method.", "The magnetic order is undecided, since the lowest states are too close to rank with confidence.", "An order of the f orbitals shifts atoms by up to 0.03 Å, which is averaged out in the structure that is given.", "The band gap is indirect, from Γ to the zone-boundary point k = (0.5, 0.5, 0). Both edges of the gap belong to the majority spin. The least direct gap within one spin lies at Γ. r²SCAN puts the filled 5f levels of plutonium too high and the empty ones too low, so the real gap may be much wider than r²SCAN's. Here k is in the reciprocal axes of the conventional cell.", "The gap can differ in other magnetic orders that lie close in energy.", "The ground state has less symmetry than the structure that is given, so an edge may lie at only some of the k-points that this structure makes equivalent.", "The f electrons can settle in several states here, and a plain start needn't reach the lowest. So after a first relaxation and search of the magnetic orders, the DFT code searched for it, on coarse settings and with no symmetry imposed. The r²SCAN structure and order were then found again, starting from that search's orbitals, which have less symmetry than the structure that is given, as the final ones may. A lower state may still exist, as in a larger cell. Each search of the orbitals was also tried with a negligible U, of 10⁻⁶ eV, which can change where it ends. The crystal isn't compared with competing phases, since their orbitals weren't searched in that way. The ground state wasn't run with spin–orbit coupling."]}, "run_times": {"relaxation_and_ground_state": ["The learned potential PET-OMat, first guess at the structure, which DFT may not use (12 atoms): 10 s on 4 vCPUs (AMD EPYC).", "r²SCAN single point, 25 runs (spin-polarised): from 43 s (12 atoms, 80 k-points, light settings) to 4.1 min (24 atoms, 40 k-points, light settings) on 4 vCPUs (Intel Xeon), summing to 44 min.", "r²SCAN single point, 13 runs (spin-polarised): from 12 s (12 atoms, 80 k-points, light settings) to 1.9 min (48 atoms, 36 k-points, light settings) on 16 vCPUs, summing to 9.4 min.", "r²SCAN relaxation, 2 runs (spin-polarised): 85 s (12 atoms, 80 k-points, 7 steps) and 1.9 min (24 atoms, 72 k-points, 2 steps) on 16 vCPUs.", "r²SCAN relaxation, 3 runs (12 atoms, spin-polarised): from 3.7 min (144 k-points, 2 steps) to 13 min (84 k-points, 9 steps) on 4 vCPUs (Intel Xeon), summing to 21 min.", "r²SCAN search for the lowest filling of the orbitals, 6 runs (spin-polarised, light settings): from 62 s (12 atoms, 12 k-points) to 2.1 min (24 atoms, 6 k-points) on 4 vCPUs (Intel Xeon), summing to 9.9 min.", "r²SCAN single point with band energies, 2 runs (12 atoms, 144 k-points, spin-polarised): 1.8 min (bands at 32 k-points) and 4.1 min (bands at 155 k-points) on 4 vCPUs (Intel Xeon).", "Together these used 8.8 vCPU-hours."]}}